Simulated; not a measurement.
{"material": "P6₄22 TaSi₂(0001) on P6/mmm TiB₂(10-11)", "family": "joints between two conductors", "design": {"substrate": "TiB2", "film": "TaSi2", "fit": 1}, "method": "One abrupt interface between two stoichiometric slabs in vacuum, at 0 K, with the film strained to the substrate. Indices are on the axes of each space group's standard setting. Each crystal was relaxed beforehand in r²SCAN+rVV10 in VASP. The learned potential PET-MAD ranked its faces and endings, and with D3 chose the arrangement, and but for magnetic metals and some other magnets set the film's thinning and inner displacements and each slab's far face, which DFT holds as they are. r²SCAN+rVV10 in our DFT code (PAW, 480 eV, dipole correction) relaxed up to 6 Å on each side of the interface, and the same atoms of each slab alone, for up to three pairs of endings. The values are those of the pair with the highest work of separation less the cost of its two cuts, which is the potential's less what the bare slabs gain in DFT.", "check_against_measurements": {"summary": "The works were compared with published values for 30 pairs. The 6 pairs of solid elements, whose values rest on estimated surface energies, were 0.27 J/m² off (root mean square), but the 24 of a metal on a carbide, nitride or boride, mostly measured as liquid drops and then raised by 28% (the median by which the solid metals' calculated surface energies exceed their liquids' measured surface tensions), were 1.3 J/m² too high on average, and their differences hardly beat predicting none (1.15 against 1.26 J/m²). The work functions of 41 faces, nearly all of elements, were 0.31 eV off, and 0.11 eV too low on average. Works between other compounds, and the distance, are unchecked. About a fifth of the library was added after this comparison: most of its magnets, ordered alloys and semimetals, every crystal of over 24 atoms, and those with Pr, Nd or a noble gas.", "properties": {"work of separation": {"bar": "missed, with an error in a change of 1.18 J/m², against a bar of 0.45 and 1.44 for predicting no change", "least_change_taken_as_resolved": "1.45 J/m²"}, "contact potential": {"bar": "missed, with an error in a change of 0.41 eV, against a bar of 0.30 and 0.82 for predicting no change", "least_change_taken_as_resolved": "0.45 eV"}}}, "warnings": ["Nothing tests how far the two crystals would react in time, or whether this interface could be grown. Other faces, endings or oxygen contents can give very different values."], "substrate": {"formula": "TiB2", "space_group": "P6/mmm", "lattice_lengths_A": [3.026, 3.026, 3.219], "face": "(10-11)", "cells_in_the_ending": 1, "outer_planes_before_relaxing": "B, Ti at 0.3 Å, B at 0.7 Å, B at 2.0 Å", "on_the_relaxed_bare_face": "each element's outermost atom lies at a depth of 0.0 Å for B and 0.3 Å for Ti", "bare_work_function_eV": 4.61}, "film": {"formula": "TaSi2", "space_group": "P6_422", "lattice_lengths_A": [4.767, 4.767, 6.553], "face": "(0001)", "cells_in_the_ending": 1, "outer_planes_before_relaxing": "TaSi₂, TaSi₂ at 2.2 Å", "on_the_relaxed_bare_face": "each element's outermost atom lies at a depth of 0.0 Å for Si and 0.2 Å for Ta", "note": "The lattice lengths are the unstrained crystal's, and the bare levels the strained film's.", "bare_work_function_eV": 4.24}, "fit": "4 cells of TaSi₂(0001) on 6 of TiB₂(10-11), with [1-100] along [10-1-2], in 75.4 Å² and 180 atoms; the film is strained by +0.5% and −4.8% in the plane and +1.0% along its normal", "values": {"work_of_separation_J_per_m2": 3.97, "shortest_distance_across_A": 2.12, "contact_potential_eV": -0.37}, "standard_errors": {}, "definitions": {"work_of_separation_J_per_m2": "The energy to part the interface into two relaxed slabs, with the film still strained.", "shortest_distance_across_A": "The shortest distance between an atom of the substrate and one of the film.", "contact_potential_eV": "The film's work function less the substrate's, on the bare faces that join."}, "search": ["the learned potential PET-MAD, with D3's dispersion, relaxed 32 placings, and has a work of separation of 4.47 J/m² for this one", "TiB₂ ends, before relaxing and in one cell of its face, in B, Ti at 0.3 Å, B at 0.7 Å, B at 2.0 Å", "TaSi₂ ends, before relaxing and in one cell of its face, in TaSi₂, TaSi₂ at 2.2 Å", "TaSi₂ is chiral, and the search may have laid it in either hand"], "other_endings": [], "bonding": "shortest distance across 2.12 Å (Si–B, the film's atom first); contacts within 1.17 times their covalent radii and 0.7 Å of both atoms' shortest: Si–B 2.7 per nm² at 2.12–2.13 Å, Ta–B 13.3 per nm² at 2.22–2.74 Å, Si–Ti 13.3 per nm² at 2.52–2.93 Å", "structure": {"cell_A": [[0.0, 8.302, 0.0], [-9.079, 0.0, 0.0], [0.0, 0.0, 38.4]], "symbols": "B Ti B B Ti B B Ti B B Ti B B Ti B B Ti B B Ti B B Ti B B Ti B B Ti B B Ti B B Ti B B Ti B B Ti B B Ti B B Ti B B Ti B B Ti B B Ti B B Ti B B Ti B B Ti B B Ti B B Ti B B Ti B B Ti B B Ti B B Ti B B Ti B B Ti B B Ti B B Ti B B Ti B B Ti B B Ti B B Ti B Ta Si Si Ta Si Si Ta Si Si Ta Si Si Ta Si Si Ta Si Si Ta Si Si Ta Si Si Ta Si Si Ta Si Si Ta Si Si Ta Si Si Ta Si Si Ta Si Si Ta Si Si Ta Si Si Ta Si Si Ta Si Si Ta Si Si Ta Si Si Ta Si Si Ta Si Si Ta Si Si Ta Si Si", "substrate_atoms": 108, "positions_from_the_learned_potential_A": [[-6.05, 1.77, 7.35], [-4.54, 0.08, 7.66], [-4.54, 2.39, 7.81], [-4.54, 3.48, 9.29], [-6.05, 1.69, 9.66], [-6.05, 4.04, 9.96], [-4.54, 0.98, 11.34], [-4.54, 3.34, 11.66], [-6.05, 1.54, 12.0], [-6.05, 2.64, 13.35], [-4.55, 0.84, 13.69], [-4.55, 3.19, 14.02], [-6.06, 0.15, 15.4], [-6.06, 2.5, 15.75], [-4.54, 0.69, 16.05], [-4.53, 1.78, 17.45], [-6.06, 0.01, 17.76], [-6.04, 2.35, 18.13], [-7.56, 5.92, 7.35], [-6.05, 4.23, 7.66], [-6.05, 6.54, 7.81], [-6.05, 7.63, 9.29], [-7.57, 5.84, 9.66], [-7.57, 8.19, 9.96], [-6.05, 5.13, 11.34], [-6.05, 7.49, 11.66], [-7.57, 5.69, 12.0], [-7.57, 6.79, 13.35], [-6.06, 4.99, 13.7], [-6.06, 7.35, 14.03], [-7.56, 4.3, 15.39], [-7.56, 6.65, 15.74], [-6.05, 4.86, 16.06], [-6.03, 5.99, 17.46], [-7.51, 4.15, 17.77], [-7.55, 6.53, 18.11], [-3.02, 1.77, 7.35], [-1.51, 0.08, 7.66], [-1.51, 2.39, 7.81], [-1.51, 3.48, 9.29], [-3.03, 1.69, 9.66], [-3.03, 4.04, 9.96], [-1.51, 0.98, 11.34], [-1.51, 3.34, 11.66], [-3.03, 1.54, 12.0], [-3.03, 2.64, 13.35], [-1.51, 0.84, 13.67], [-1.51, 3.19, 14.02], [-3.03, 0.15, 15.36], [-3.04, 2.49, 15.69], [-1.5, 0.71, 16.0], [-1.51, 1.83, 17.3], [-2.94, 0.01, 17.7], [-3.0, 2.36, 17.88], [-4.54, 5.92, 7.35], [-3.03, 4.23, 7.66], [-3.02, 6.54, 7.81], [-3.03, 7.63, 9.29], [-4.54, 5.84, 9.66], [-4.54, 8.19, 9.96], [-3.03, 5.13, 11.34], [-3.03, 7.49, 11.66], [-4.54, 5.69, 12.0], [-4.54, 6.79, 13.35], [-3.03, 4.99, 13.67], [-3.03, 7.35, 14.01], [-4.55, 4.3, 15.36], [-4.55, 6.65, 15.71], [-3.04, 4.86, 16.0], [-3.03, 5.96, 17.34], [-4.54, 4.15, 17.71], [-4.49, 6.54, 18.04], [-9.08, 1.77, 7.35], [-7.57, 0.08, 7.66], [-7.56, 2.39, 7.81], [-7.57, 3.48, 9.29], [-9.08, 1.69, 9.66], [-0.0, 4.04, 9.96], [-7.57, 0.98, 11.34], [-7.57, 3.34, 11.66], [-9.08, 1.54, 12.0], [-0.0, 2.64, 13.35], [-7.56, 0.84, 13.7], [-7.56, 3.19, 14.03], [-9.07, 0.15, 15.38], [-9.07, 2.5, 15.72], [-7.57, 0.7, 16.09], [-7.6, 1.81, 17.5], [-0.05, 8.3, 17.77], [-0.09, 2.41, 18.04], [-1.51, 5.92, 7.35], [-9.08, 4.23, 7.66], [-9.08, 6.54, 7.81], [-9.08, 7.63, 9.29], [-1.51, 5.84, 9.66], [-1.51, 8.19, 9.96], [-9.08, 5.13, 11.34], [-9.08, 7.49, 11.66], [-1.51, 5.69, 12.0], [-1.51, 6.79, 13.35], [-9.07, 4.99, 13.69], [-9.07, 7.35, 14.02], [-1.51, 4.3, 15.36], [-1.5, 6.64, 15.69], [-9.07, 4.85, 16.06], [-9.08, 5.93, 17.46], [-1.6, 4.18, 17.69], [-1.53, 6.5, 17.87], [-3.57, 5.97, 30.95], [-1.28, 7.38, 31.04], [-5.86, 4.57, 31.05], [-4.71, 3.89, 28.81], [-4.71, 6.72, 28.81], [-2.44, 5.21, 28.81], [-5.85, 5.96, 26.6], [-3.62, 7.38, 26.63], [-3.53, 4.55, 26.62], [-3.58, 5.96, 24.44], [-1.27, 7.39, 24.43], [-5.88, 4.53, 24.44], [-4.71, 3.9, 22.21], [-4.72, 6.72, 22.22], [-2.43, 5.22, 22.24], [-5.87, 5.99, 19.92], [-3.65, 7.38, 19.97], [-3.5, 4.67, 20.03], [-8.11, 5.97, 30.95], [-5.82, 7.38, 31.04], [-1.32, 4.57, 31.05], [-0.17, 3.89, 28.81], [-0.17, 6.72, 28.81], [-6.98, 5.21, 28.81], [-1.31, 5.96, 26.6], [-8.16, 7.38, 26.63], [-8.07, 4.55, 26.62], [-8.11, 5.96, 24.45], [-5.79, 7.39, 24.45], [-1.36, 4.54, 24.45], [-0.17, 3.89, 22.27], [-0.18, 6.73, 22.26], [-6.95, 5.23, 22.25], [-1.28, 6.05, 20.04], [-8.07, 7.42, 19.98], [-8.15, 4.65, 20.18], [-5.84, 1.82, 30.95], [-3.55, 3.22, 31.04], [-8.13, 0.42, 31.05], [-6.98, 8.04, 28.81], [-6.98, 2.57, 28.81], [-4.71, 1.06, 28.81], [-8.12, 1.81, 26.6], [-5.89, 3.23, 26.63], [-5.8, 0.4, 26.62], [-5.84, 1.81, 24.45], [-3.54, 3.24, 24.42], [-8.17, 0.4, 24.45], [-6.99, 8.03, 22.29], [-6.99, 2.58, 22.24], [-4.67, 1.08, 22.27], [-8.02, 1.82, 19.96], [-5.88, 3.37, 19.95], [-5.81, 0.41, 20.25], [-1.3, 1.82, 30.95], [-8.09, 3.22, 31.04], [-3.59, 0.42, 31.05], [-2.44, 8.04, 28.81], [-2.44, 2.57, 28.81], [-0.17, 1.06, 28.81], [-3.58, 1.81, 26.6], [-1.35, 3.23, 26.63], [-1.26, 0.4, 26.62], [-1.31, 1.82, 24.44], [-8.06, 3.24, 24.45], [-3.61, 0.38, 24.44], [-2.44, 8.04, 22.22], [-2.44, 2.58, 22.21], [-0.16, 1.07, 22.21], [-3.65, 1.85, 19.96], [-1.25, 3.14, 20.03], [-1.35, 0.56, 20.01]], "relaxed_positions_A": [[-6.05, 1.77, 7.35], [-4.54, 0.08, 7.66], [-4.54, 2.39, 7.81], [-4.54, 3.48, 9.29], [-6.05, 1.69, 9.66], [-6.05, 4.04, 9.96], [-4.54, 0.98, 11.34], [-4.54, 3.34, 11.66], [-6.05, 1.54, 12.0], [-6.05, 2.64, 13.35], [-4.54, 0.84, 13.69], [-4.55, 3.19, 14.02], [-6.06, 0.14, 15.41], [-6.05, 2.49, 15.77], [-4.54, 0.69, 16.07], [-4.52, 1.77, 17.48], [-6.07, -0.01, 17.76], [-6.04, 2.35, 18.16], [-7.56, 5.92, 7.35], [-6.05, 4.23, 7.66], [-6.05, 6.54, 7.81], [-6.05, 7.63, 9.29], [-7.57, 5.84, 9.66], [-7.57, 8.19, 9.96], [-6.05, 5.13, 11.34], [-6.05, 7.49, 11.66], [-7.57, 5.69, 12.0], [-7.57, 6.79, 13.35], [-6.06, 4.99, 13.7], [-6.06, 7.35, 14.03], [-7.57, 4.29, 15.42], [-7.58, 6.64, 15.77], [-6.06, 4.86, 16.09], [-6.03, 5.97, 17.48], [-7.54, 4.14, 17.8], [-7.54, 6.51, 18.16], [-3.02, 1.77, 7.35], [-1.51, 0.08, 7.66], [-1.51, 2.39, 7.81], [-1.51, 3.48, 9.29], [-3.03, 1.69, 9.66], [-3.03, 4.04, 9.96], [-1.51, 0.98, 11.34], [-1.51, 3.34, 11.66], [-3.03, 1.54, 12.0], [-3.03, 2.64, 13.35], [-1.51, 0.84, 13.68], [-1.51, 3.2, 14.02], [-3.03, 0.14, 15.38], [-3.03, 2.49, 15.7], [-1.5, 0.69, 16.02], [-1.49, 1.81, 17.34], [-2.94, 0.01, 17.7], [-2.99, 2.35, 17.9], [-4.54, 5.92, 7.35], [-3.03, 4.23, 7.66], [-3.02, 6.54, 7.81], [-3.03, 7.63, 9.29], [-4.54, 5.84, 9.66], [-4.54, 8.19, 9.96], [-3.03, 5.13, 11.34], [-3.03, 7.49, 11.66], [-4.54, 5.69, 12.0], [-4.54, 6.79, 13.35], [-3.03, 4.99, 13.68], [-3.03, 7.35, 14.02], [-4.55, 4.29, 15.38], [-4.55, 6.64, 15.71], [-3.04, 4.85, 16.01], [-3.05, 5.96, 17.32], [-4.52, 4.14, 17.72], [-4.49, 6.55, 18.02], [-9.08, 1.77, 7.35], [-7.57, 0.08, 7.66], [-7.56, 2.39, 7.81], [-7.57, 3.48, 9.29], [-9.08, 1.69, 9.66], [-0.0, 4.04, 9.96], [-7.57, 0.98, 11.34], [-7.57, 3.34, 11.66], [-9.08, 1.54, 12.0], [0.0, 2.64, 13.35], [-7.56, 0.84, 13.7], [-7.56, 3.19, 14.04], [-9.07, 0.14, 15.39], [-9.07, 2.49, 15.73], [-7.57, 0.7, 16.1], [-7.59, 1.82, 17.51], [-0.02, 8.28, 17.78], [-0.06, 2.4, 18.07], [-1.51, 5.92, 7.35], [-9.08, 4.23, 7.66], [-9.08, 6.54, 7.81], [-9.08, 7.63, 9.29], [-1.51, 5.84, 9.66], [-1.51, 8.19, 9.96], [-9.08, 5.13, 11.34], [-9.08, 7.49, 11.66], [-1.51, 5.69, 12.0], [-1.51, 6.79, 13.35], [-9.07, 4.99, 13.7], [-9.07, 7.35, 14.02], [-1.51, 4.29, 15.39], [-1.51, 6.64, 15.71], [-9.08, 4.84, 16.1], [-9.1, 5.92, 17.51], [-1.62, 4.16, 17.75], [-1.56, 6.5, 17.92], [-3.42, 6.0, 31.02], [-1.14, 7.41, 31.12], [-5.72, 4.6, 31.12], [-4.56, 3.92, 28.88], [-4.56, 6.76, 28.88], [-2.29, 5.24, 28.88], [-5.7, 6.0, 26.68], [-3.47, 7.42, 26.7], [-3.39, 4.58, 26.7], [-3.43, 6.0, 24.52], [-1.12, 7.44, 24.5], [-5.73, 4.56, 24.5], [-4.56, 3.93, 22.26], [-4.57, 6.76, 22.26], [-2.28, 5.26, 22.27], [-5.74, 6.02, 19.94], [-3.47, 7.37, 20.03], [-3.4, 4.75, 20.01], [-7.96, 6.0, 31.02], [-5.68, 7.41, 31.12], [-1.18, 4.6, 31.12], [-0.02, 3.92, 28.88], [-0.02, 6.76, 28.88], [-6.83, 5.24, 28.88], [-1.16, 6.0, 26.68], [-8.01, 7.42, 26.7], [-7.93, 4.58, 26.7], [-7.97, 6.0, 24.51], [-5.65, 7.43, 24.51], [-1.21, 4.56, 24.51], [-0.03, 3.91, 22.31], [-0.04, 6.75, 22.29], [-6.79, 5.28, 22.31], [-1.08, 6.01, 20.03], [-7.91, 7.5, 20.0], [-7.95, 4.63, 20.24], [-5.69, 1.85, 31.02], [-3.41, 3.26, 31.12], [-7.99, 0.45, 31.12], [-6.83, 8.08, 28.88], [-6.83, 2.6, 28.88], [-4.56, 1.09, 28.88], [-7.97, 1.85, 26.68], [-5.74, 3.27, 26.7], [-5.66, 0.43, 26.7], [-5.71, 1.84, 24.51], [-3.39, 3.29, 24.49], [-8.03, 0.42, 24.51], [-6.85, 8.08, 22.35], [-6.84, 2.59, 22.27], [-4.52, 1.12, 22.31], [-7.87, 1.83, 19.97], [-5.74, 3.4, 19.97], [-5.63, 0.38, 20.24], [-1.15, 1.85, 31.02], [-7.95, 3.26, 31.12], [-3.45, 0.45, 31.12], [-2.29, 8.08, 28.88], [-2.29, 2.6, 28.88], [-0.02, 1.09, 28.88], [-3.43, 1.85, 26.68], [-1.2, 3.27, 26.7], [-1.12, 0.43, 26.7], [-1.16, 1.85, 24.52], [-7.92, 3.29, 24.5], [-3.47, 0.41, 24.51], [-2.28, 8.06, 22.3], [-2.3, 2.59, 22.27], [-0.02, 1.1, 22.25], [-3.51, 1.87, 20.0], [-1.08, 3.12, 20.04], [-1.26, 0.55, 20.01]], "largest_force_eV_per_A": 0.018}, "run_times": ["structure search with the learned potential PET-MAD and D3 (180 atoms): 209 s on 16 vCPUs (AMD EPYC).", "r²SCAN+rVV10 relaxation of a slab in our DFT code, 3 runs (72 to 180 atoms): 87 to 389 s each on 16 vCPUs (Intel Xeon).", "r²SCAN+rVV10 single point of a slab in our DFT code, 3 runs (72 to 180 atoms): 47 to 237 s each on 16 vCPUs (Intel Xeon)."]}